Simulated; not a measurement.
{"formula": "Sr3MnN3", "space_group": "P6_3/m", "property": "phonon-limited electrical resistivity", "method": {"name": "Harmonic phonons and their coupling to each spin's electrons by linear response in PBEsol, without spin–orbit coupling, and then the Boltzmann equation with the spins held in the ground state's order, whose result our own script scales to the converged plasma energies", "program": "dft", "known_error": "It leaves out magnons and disorder of the spins, and in our tests it gave 0.24 to 0.79 times the measured resistivities of seven magnets that are ordered at 300 K, and Fe's current a polarisation of 21%, against 77% measured in a film (arXiv:2412.20531)."}, "notes": ["The mesh of phonons stands for a supercell 15 Å wide.", "The resistivity that is given without an axis is the inverse of the conductivity's mean over directions, any mean free path is a mean too, and each plasma energy a root mean square.", "Magnons and disorder of the spins are left out. They add to the resistivity and mix the two spins' currents, the more so the nearer the ordering temperature is, which isn't calculated here.", "A magnet's phonons are interpolated plainly, with no correction from the mesh for the Fermi surface, which can put λ a fifth or more off.", "These numbers are for spins that are held in order, which can itself make directions differ. If the real crystal orders only below 300 K, or not at all, then at 300 K its current isn't polarised, and any disordered moments may scatter more than the phonons do.", "It's in PBEsol since the DFT code's linear response in r²SCAN doesn't take magnets.", "The remaining notes are on the crystal's structure and ground state.", "r²SCAN can give a metal moments that are too large, or that the real one lacks, and can choose the wrong order."], "caution": "Some of these results are doubtful; see the notes after them.", "structure": {"cell": {"a": 7.633, "c": 5.274}, "sites": [["Sr", "6h", 0.3633, 0.0889, 0.25], ["Mn", "2c", "1/3", "2/3", 0.25], ["N", "6h", 0.1203, 0.6942, 0.25]], "relaxed_in": "r²SCAN", "starting_structure": "a calculated one from the Materials Project"}, "values": {"resistivity_300K_microohm_cm": 190, "resistivity_by_axis_300K_microohm_cm": {"a": 1000, "c": 72}, "current_weighted_mean_free_path_300K_nm": 4.6, "currents_spin_polarisation_towards_the_majority_percent": -35, "largest_size_of_that_polarisation_along_any_direction_percent": 72, "carriers_by_spin": {"majority": {"plasma_energy_eV": 1.4, "states_at_fermi_level_per_eV_per_atom": 0.68, "electron_phonon_coupling_lambda": 1.3, "transport_electron_phonon_coupling": 1.41}, "minority": {"plasma_energy_eV": 0.8, "states_at_fermi_level_per_eV_per_atom": 0.08, "electron_phonon_coupling_lambda": 0.21, "transport_electron_phonon_coupling": 0.21}}}, "ground_state": {"method": "r²SCAN", "program": "dft", "energy_above_hull_meV_per_atom": 0, "magnetic_order": "ferromagnetic"}, "notes_on_the_results": {"notes": ["The values aren't for the structure given, but for the one to which it relaxes again in PBEsol, where its volume is 2.6% smaller. The moments within its atoms' spheres are 40% below the ground state's, and its net moment is 1.12 μB per formula unit, against the ground state's 2.00.", "The current is shared between the spins by Ziman's formula, as if only phonons scattered, and no collision flipped a spin. Its polarisation is then −35% in the mean over directions, and runs from −72% to −30% with the direction.", "Any mean free path isn't scaled to the converged plasma energies, and its convergence wasn't checked. With an eighth of the points on the mesh for the Fermi surface, the resistivity differs by up to 3%. For a spin that carries much of the current, the density of states on the mesh for the Fermi surface is 3% above the converged one, so λ is probably about as much too high. The phonons' own mesh wasn't refined. At q = (0, 0, 0.5) and q = (0.5, 0, 0.5) in the reciprocal axes of the cell that is given, where a distortion would double the primitive cell, the phonons are merely interpolated, so an instability there could be missed.", "The remaining notes are on the crystal's structure and ground state.", "Learned potentials relaxed some other structures of this formula and put them higher, and DFT didn't calculate them, so one may still be lower.", "Without a U, r²SCAN may turn an insulating nitride with moments into a metal: in our tests HSE06 opened a gap of over 0.3 eV in 12 of 40 such metals."]}, "run_times": {"this_property": ["PBEsol single point (14 atoms, 45 k-points, spin-polarised): 12 s on 4 vCPUs (AMD EPYC).", "PBEsol single point (14 atoms, 490 k-points, spin-polarised): 13 s on 16 vCPUs (AMD EPYC).", "PBEsol relaxation (14 atoms, 175 k-points, spin-polarised, 6 steps): 13 s on 16 vCPUs (AMD EPYC).", "PBEsol DFPT electron–phonon coupling with its ground state and Boltzmann resistivity (14 atoms, 96 k-points, 12-point q-mesh, 2,592-point fine k- and q-mesh, spin-polarised): 21 min on 60 vCPUs (Intel Xeon).", "Together these used 21 vCPU-hours."]}}